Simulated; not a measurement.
{"formula": "K2NiPt3O6", "space_group": "R-3m", "property": "relaxed structure and formation energy", "method": {"name": "r²SCAN+U (U = 2.4 eV on Ni)", "program": "dft", "known_error": "On oxides and halides with a U in our tests, it missed measured formation enthalpies by 0.03 eV per atom and volumes by 1% on average. Its competing phases and elements may have used any of our builds. Put on one zero, their energies agreed within 0.13 meV per atom in nine of ten, but about one magnetic run in fifty ended in another state."}, "notes": ["A learned potential took the relaxation's first steps, and DFT finished it. No distortion of lower symmetry was looked for, except any that an order of spins or orbitals brings, so the crystal may be unstable against one.", "The values with spin–orbit coupling rest on a further run, with no atom moved and the spins started along c. All the others leave it out.", "The hull is built from a list of measured and predicted phases of these elements, in the same method. Most of those were relaxed by a learned potential and then loosely by DFT, which in a few left the potential's cell as it was.", "The energies of the metals with a U, and of O₂, F₂ and Cl₂, each have a shift that is fitted to measured formation enthalpies.", "The formation energy is relative to bcc K, Ni's fitted energy, fcc Pt and O₂'s fitted energy.", "Our list of phases has no other structure of this formula, so none was compared.", "The magnetic orders were compared without spin–orbit coupling, which is strong on Pt, and can change which is lowest.", "r²SCAN+U can choose the wrong magnetic order, or give one to a crystal that really has none."], "caution": "Some of these results are doubtful; see the notes after them.", "structure": {"cell": {"a": 6.081, "c": 18.496}, "sites": [["K", "6c", 0, 0, 0.1661], ["Ni", "3a", 0, 0, 0], ["Pt", "9e", 0.5, 0, 0], ["O", "18h", 0.1614, 0.8386, 0.7218]], "relaxed_in": "r²SCAN+U (U = 2.4 eV on Ni)", "before_relaxation": {"source": "a calculated one, made by putting other elements into a structure from the Materials Project or the Crystallography Open Database and relaxing it with the learned potential PET-OMat", "space_group": "R-3m", "cell": {"a": 6.103, "c": 18.82}, "sites": [["K", "6c", 0, 0, 0.1677], ["Ni", "3a", 0, 0, 0], ["Pt", "9e", 0.5, 0, 0], ["O", "18h", 0.1637, 0.8363, 0.7219]]}}, "values": {"formation_energy_eV_per_atom": -1.08, "energy_above_hull_meV_per_atom": 54, "band_gap_eV": 0.0, "states_at_fermi_level_per_eV_per_atom": 0.18, "unenhanced_sommerfeld_coefficient_mJ_per_K2_per_mol_of_atoms": 0.41, "density_g_per_cm3": 6.88, "volume_Å3_per_atom": 16.45, "magnetic_order": "ferromagnetic", "kind_of_order_is_decided_in_this_method": false, "net_moment_μB_per_formula_unit": 4.0, "formation_energy_with_spin_orbit_eV_per_atom": -1.089, "band_gap_with_spin_orbit_eV": 0.0, "states_at_fermi_level_with_spin_orbit_per_eV_per_atom": null, "dimensions_of_bonding": 3, "is_polar": false, "nearest_neighbours_Å": {"Pt–O": 2.01, "Ni–O": 2.08, "K–O": 2.68}, "neighbours": {"K": "6 O (3 at 2.68 and 3 at 2.74 Å) [distorted KO₆ trigonal prism]", "Ni": "6 O at 2.08 Å [NiO₆ octahedron, angles 82 to 98°]", "Pt": "4 O at 2.01 Å [PtO₄ square, angles 86 to 94°]", "O": "2 Pt at 2.01 Å, 1 Ni at 2.08 Å and 2 K at 2.68 and 2.74 Å"}, "shortest_distances_of_other_pairs_Å": {"Ni–Pt": 3.04, "Pt–Pt": 3.04, "K–Ni": 3.07, "K–K": 3.51, "K–Pt": 3.56}, "lowest_mixture_of_other_formulas": [{"formula": "K2NiPt2O6", "space_group": "C2/m", "share_of_atoms": 0.917, "formation_energy_eV_per_atom": -1.237, "structure_is_from": "Alexandria"}, {"formula": "Pt", "share_of_atoms": 0.083}], "energy_above_that_mixture_meV_per_atom": 54}, "notes_on_the_results": {"notes": ["The states at the Fermi level are averaged over about 0.1 eV. Its bands overlap so little that this average may be what gives it most of them, so they and the Sommerfeld coefficient are only rough.", "Through its 6 O, Ni shares edges with 6 Pt. Through its 4 O, Pt shares edges with 2 Ni, and corners with 4 Pt (Pt–O–Pt 98°). That count leaves out K.", "The magnetic order is undecided, since the lowest states are too close to rank with confidence.", "Occupations of the d shells' natural orbitals, out of 1 for each spin, with U = 2.4 eV on Ni: Ni, majority 1.00 × 5 and minority 0.99 × 3, 0.16 × 2.", "The electrons with a U may settle in several states, and this is the lowest that a search found in this cell.", "It has no gap, as the valence and conduction bands overlap, by at least 0.06 eV.", "With spin–orbit coupling it has no gap, as the valence and conduction bands, of both spins together, overlap by at least 0.17 eV. Without it there is none, as they overlap by at least 0.06 eV. The two overlaps come from different k-points, so a change in them needn't all be the coupling's.", "The crystal comes out as a metal with its U, which suits insulators: a U favours moments, and an order of charges or orbitals that would open a gap can be missed.", "No value is given for the states at the Fermi level with spin–orbit coupling, since the states vary too steeply with energy there for an average to describe them."]}, "run_times": {"relaxation_and_ground_state": ["r²SCAN+U single point, 12 runs (12 atoms): from 7 s (25 k-points, spin-polarised, light settings) to 25 s (108 k-points, spin-polarised, light settings) on 4 vCPUs, summing to 3.1 min.", "r²SCAN+U single point, 9 runs (spin-polarised): from 11 s (24 atoms, 98 k-points, light settings) to 1.7 min (24 atoms, 100 k-points, light settings) on 16 vCPUs, summing to 4.2 min.", "r²SCAN+U search for the lowest filling of the orbitals, 2 runs (12 atoms, 16 k-points, spin-polarised, light settings): 12 to 14 s each on 4 vCPUs (AMD EPYC).", "r²SCAN+U relaxation (12 atoms, 200 k-points, spin-polarised, 6 steps): 16 s on 16 vCPUs (Intel Xeon).", "r²SCAN+U single point, 5 runs (spin-polarised, light settings): from 24 s (12 atoms, 196 k-points) to 78 s (24 atoms, 98 k-points) on 16 vCPUs, summing to 3.3 min.", "r²SCAN+U single point with band energies, 5 runs (12 atoms, 8×8×8 k-mesh, spin-polarised): from 12 s (bands at 29 k-points) to 40 s (bands at 15 k-points) on 16 vCPUs, summing to 1.9 min.", "r²SCAN+U single point with density of states (12 atoms, 108 k-points, 864-point k-mesh for the density of states, spin-polarised): 13 s on 16 vCPUs (Intel Xeon).", "r²SCAN+U+SOC single point with density of states (12 atoms, 108 k-points, 864-point k-mesh for the density of states): 37 s on 16 vCPUs (Intel Xeon).", "r²SCAN+U+SOC single point with band energies (12 atoms, 108 k-points, bands at 18 k-points): 29 s on 16 vCPUs (AMD EPYC).", "Together these used 3.2 vCPU-hours."]}}